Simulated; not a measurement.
{"formula": "Ir4PdAl5", "space_group": "P4/mmm", "property": "Bader charges", "method": {"name": "r²SCAN, with Bader's analysis of the density", "program": "our DFT code", "known_error": "In our tests on over 100 crystals, our DFT code's and VASP's mean charges of an element differed by 0.01 e in the median, and by about 0.3 e at most, in perchlorates, where our DFT code's match a calculation with all the electrons."}, "notes": ["Sites are numbered by element in the order of the structure's list, and are given only where an element's atoms differ by 0.05 e or more.", "A Bader charge is not an oxidation state: in a salt it's usually smaller, and in an alloy it also counts how the atoms share the space.", "Our own script averages the atoms' charges, and gives any maximum of the density on a bond between two like atoms of a non-metal or metalloid to those atoms.", "Electrons between the atoms, as in an electride, count as an atom's unless the density has a maximum there.", "The values leave out spin–orbit coupling."], "values": {"mean_charges_e": {"Ir": -2.36, "Pd": -1.59, "Al": 2.21}, "charges_of_unlike_sites_e": {"Ir1": -2.44, "Ir2": -2.29, "Al1": 2.3, "Al2": 2.08, "Al3": 2.29}, "mean_basin_volumes_Å3": {"Ir": 23.1, "Pd": 20.9, "Al": 4.6}}, "structure": {"cell": {"a": 2.95, "c": 15.626}, "sites": [["Ir", "2g", 0, 0, 0.206], ["Ir", "2g", 0, 0, 0.4028], ["Pd", "1a", 0, 0, 0], ["Al", "1d", 0.5, 0.5, 0.5], ["Al", "2h", 0.5, 0.5, 0.1056], ["Al", "2h", 0.5, 0.5, 0.3038]], "relaxed_in": "r²SCAN", "starting_structure": "a calculated one from the Alexandria database"}, "ground_state": {"method": "r²SCAN", "program": "our DFT code", "energy_above_hull_meV_per_atom": 8, "magnetic_order": "none"}, "run_times": {"this_property": ["Our DFT code, r²SCAN single point with Bader charges (10 atoms, 676 k-points): 24 s on 4 vCPUs (AMD EPYC)."]}}